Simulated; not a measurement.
{"title": "SiH₄(g) + H* → SiH₃* + H₂(g), at a surface P atom on H-covered InP(001)-2×2", "sort": "exchange with a surface group", "process": "epitaxy on InP from the vapour, or its doping, pretreatment or contamination", "equation": "SiH₄(g) + H* → SiH₃* + H₂(g)", "surface": "H-covered InP(001)-2×2: rows of P dimers. One atom of each dimer bears H. The site is a surface P atom. In the equation, * marks a group on the surface.", "molecules": ["silane"], "series": [{"series": "exchange with a surface group, as the reaction changes (crystal: InP; face: (001)-2×2; cover of the other sites: H; at a surface P atom)", "what_changes": "the reaction", "here": "SiH₄(g) + H* → SiH₃* + H₂(g)"}, {"series": "exchange with a surface group, as the crystal changes (reaction: SiH₄(g) + H* → SiH₃* + H₂(g); face: (001)-2×2; cover of the other sites: H; at a surface P atom)", "what_changes": "the crystal", "here": "InP"}], "method": {"slab": "The slab has 7 atomic layers, and was built at the bulk's r²SCAN+rVV10 lattice constants. Its lowest two layers are held, as is the underside's ending of H on three dangling bonds in four. The top's reconstruction and cover were chosen, and weren't tested against others. For this record DFT relaxed all but the 28 held atoms of the slab's 72 (In₂₄P₃₂H₁₆), in a periodic cell of 11.77 by 11.77 Å at 90° (1.39 nm²) that is 27.5 Å high.", "dft": "Plane-wave PAW DFT in our DFT code, with a cutoff of 510 eV (around which the plane waves fade out), a 2×2 mesh of k-points shifted from Γ by 0.5 and 0.5 of a step, Gaussian smearing of 0.02 eV and a dipole correction. Each gas is one molecule in a box, at the same cutoff. Structures were converged on r²SCAN+rVV10's own forces, to 0.03 eV/Å unless a doubt says otherwise, by our optimiser, in which a learned potential only chooses the next point. Each energy is then a single point with a search for lower electronic states, magnetic ones included. The values in HSE06-D3(BJ), rev-vdW-DF2, RPBE and ωB97M-V are such single points on r²SCAN+rVV10's structures, and not those methods' own minima or saddles. RPBE has no dispersion term, so can put a state that dispersion binds, as it does a large adsorbed molecule, far too high.", "search": "Paths were searched with the potential PET-MAD (PET-MAD-S 1.6, learned from r²SCAN without spin), with D3(BJ) added. From 3 choices of reacting atoms it relaxed 103 poses with the bonds half made, tried to climb from 9 of them to saddles, and drove the bonds from 10 other starts, and found 16 paths, repeats included. A first search, which drew the gas to the group's own site, gave a higher path. This one drew it to the bare atoms beside that site. 3 of the lowest paths were then tried in DFT. The record gives one that runs downhill from the gas if there is one, and otherwise the lowest, preferring those without side reactions. Each saddle has a negative curvature in DFT, and was followed down on both sides. A lower path, or another reaction altogether, may exist. Any barrier between the gas and the path's start wasn't searched for in DFT.", "zero_point_terms": "They are harmonic, from the vibrations of 12 atoms at and around the reacting bonds, with all the others held. Each is for r²SCAN+rVV10's own states, and needn't suit a method whose value is between others.", "warnings": "The optimiser's points go through the program's interface for dynamics, which can warn of a trajectory's energy whenever the search jumps to an unrelated structure. A real change of electronic state at a given structure shows against its single point, and is then listed as a doubt."}, "known_errors": ["This sort of step hasn't been checked against measurements. Where 17 of our saddles' energies from the gas were set against experiments, mostly for small molecules on silicon and metals, r²SCAN+rVV10 was off by 0.38 eV on average (70% of their mean size), and too low in 16. On the same structures the error was 0.30 eV (55%) in rev-vdW-DF2, 0.28 eV (51%) in RPBE.", "In 94 random steps of this kind, a second search with two to four times the tries found a path more than 0.1 eV lower, or one with no barrier, in 6, where barriers averaged 1.0 eV. Six slower ones hadn't ended, and neither search can find a mechanism that wasn't among its routes.", "On our structures, mostly of non-metals, VASP's single points repeated 133 of r²SCAN+rVV10's barriers to 0.008 eV on average (1% of their mean size), and 159 reaction energies to 0.012 eV (1%). A finer k-mesh moved such values by under 0.01 eV on average (under 1%), and by 0.17 eV at most.", "Energies are electronic ones, extrapolated to no smearing, with no zero-point, thermal or entropy terms and no spin–orbit coupling. They hold for this slab and coverage, and the slab's size wasn't varied for this case."], "reacting_bonds": {"site_and_mechanism": "the molecule's H atom bonds to the surface group's H atom, and the rest of the molecule stays on the surface", "bonds_to_form": ["H74–H71"], "bonds_to_break": ["Si73–H74", "P4–H71"], "pairs_that_the_search_drew_together": ["Si73–P5"]}, "outcome": "One saddle was found on the path.", "values": [{"quantity": "barrier", "definition": "The energy of the saddle less that of the adsorbed complex. The path itself starts 0.12 eV above the latter, and no barrier between those two was calculated.", "eV": {"r²SCAN+rVV10": 1.39, "HSE06-D3(BJ)": 1.4, "rev-vdW-DF2": 1.38, "RPBE": 1.24, "ωB97M-V": 1.84}, "agreement": "The slab's 4 methods with dispersion span 0.46 eV, or 33% of r²SCAN+rVV10's value.", "zero_point_term_to_add_eV": {"r²SCAN+rVV10": -0.11}}, {"quantity": "saddle's energy from the gas", "definition": "The energy of the saddle less that of the reactants apart. It's negative where the saddle lies below the gas's level.", "eV": {"r²SCAN+rVV10": 1.1, "HSE06-D3(BJ)": 1.0, "rev-vdW-DF2": 1.12, "RPBE": 1.43, "ωB97M-V": 1.48}, "agreement": "The slab's 4 methods with dispersion agree on the sign, and span 0.48 eV, or 44% of r²SCAN+rVV10's value. RPBE, without dispersion, has the same sign as r²SCAN+rVV10.", "zero_point_term_to_add_eV": {"r²SCAN+rVV10": -0.07}}, {"quantity": "reverse barrier", "definition": "The energy of the saddle less that of the path's end.", "eV": {"r²SCAN+rVV10": 1.26, "HSE06-D3(BJ)": 1.26, "rev-vdW-DF2": 1.31, "RPBE": 1.36, "ωB97M-V": 1.56}, "agreement": "The slab's 4 methods with dispersion span 0.30 eV, or 24% of r²SCAN+rVV10's value.", "zero_point_term_to_add_eV": {"r²SCAN+rVV10": -0.02}}, {"quantity": "largest rise", "definition": "Each method's own largest rise from one state to a later one, between the reactants and the products, among the states that it calculated. In r²SCAN+rVV10 it's from the adsorbed complex to the saddle.", "eV": {"r²SCAN+rVV10": 1.39, "HSE06-D3(BJ)": 1.4, "rev-vdW-DF2": 1.38, "RPBE": 1.43, "ωB97M-V": 1.84}, "agreement": "The slab's 4 methods with dispersion span 0.46 eV, or 33% of r²SCAN+rVV10's value.", "zero_point_term_to_add_eV": {"r²SCAN+rVV10": -0.11}}, {"quantity": "adsorption energy", "definition": "The energy of the adsorbed complex less that of the reactants apart. It's negative where the gas binds, before it reacts. Only places near the reacting sites were searched.", "eV": {"r²SCAN+rVV10": -0.29, "HSE06-D3(BJ)": -0.4, "rev-vdW-DF2": -0.26, "RPBE": 0.19, "ωB97M-V": -0.36}, "agreement": "The slab's 4 methods with dispersion agree on the sign, and span 0.14 eV, or 48% of r²SCAN+rVV10's value. RPBE, without dispersion, has the opposite sign to r²SCAN+rVV10.", "zero_point_term_to_add_eV": {"r²SCAN+rVV10": 0.04}}, {"quantity": "reaction energy", "definition": "The energy of the products apart less that of the reactants apart. It's negative where the step releases energy. The surface after was relaxed from this path's end, and may not be in its lowest form.", "eV": {"r²SCAN+rVV10": -0.13, "HSE06-D3(BJ)": -0.21, "rev-vdW-DF2": -0.15, "RPBE": 0.08, "ωB97M-V": -0.04}, "agreement": "The slab's 4 methods with dispersion agree on the sign, and span 0.17 eV, or 131% of r²SCAN+rVV10's value. RPBE, without dispersion, has the opposite sign to r²SCAN+rVV10.", "zero_point_term_to_add_eV": {"r²SCAN+rVV10": -0.11}}, {"quantity": "reaction energy to the lowest product found", "definition": "The same equation's energy, to the lowest product of a separate search over sites and conformers, which a learned potential proposed and DFT relaxed. This case's series take this value. In it P4 is bonded to Si73, P5, In14 and In12; P5 is bonded to P4, In16 and In13; Si73 is bonded to H76, H77, H75 and P4.", "eV": {"r²SCAN+rVV10": -0.33, "HSE06-D3(BJ)": -0.41, "rev-vdW-DF2": -0.35, "RPBE": -0.11, "ωB97M-V": -0.27}, "agreement": "The slab's 4 methods with dispersion agree on the sign, and span 0.14 eV, or 42% of r²SCAN+rVV10's value. RPBE, without dispersion, has the same sign as r²SCAN+rVV10."}, {"quantity": "reaction energy before anything leaves", "definition": "The energy of the path's end less that of the reactants apart.", "eV": {"r²SCAN+rVV10": -0.16, "HSE06-D3(BJ)": -0.26, "rev-vdW-DF2": -0.19, "RPBE": 0.08, "ωB97M-V": -0.08}, "agreement": "The slab's 4 methods with dispersion agree on the sign, and span 0.18 eV, or 112% of r²SCAN+rVV10's value. RPBE, without dispersion, has the opposite sign to r²SCAN+rVV10.", "zero_point_term_to_add_eV": {"r²SCAN+rVV10": -0.06}}, {"quantity": "desorption energy of what leaves", "definition": "The energy of the products apart less that of the path's end. It includes the surface's relaxation afterwards, and no barrier to it was searched for.", "eV": {"r²SCAN+rVV10": 0.03, "HSE06-D3(BJ)": 0.05, "rev-vdW-DF2": 0.03, "RPBE": 0.01, "ωB97M-V": 0.04}, "agreement": "The slab's 4 methods with dispersion agree on the sign, and span 0.02 eV.", "zero_point_term_to_add_eV": {"r²SCAN+rVV10": -0.05}}], "rate_constants": {"about": "log₁₀ of rates in s⁻¹ over one saddle at one site, by harmonic transition-state theory. Each takes its method's energies, and r²SCAN+rVV10's quantum vibrations of the atoms that the zero-point terms cover, with those under 50 cm⁻¹ raised to that. The spread is that of the methods with dispersion. It isn't the whole error, since tunnelling, other paths, anharmonic motion and the other atoms' entropy are left out. None is given where a barrier is too low for the theory, or from a molecule that the method binds by under 3kT. They haven't been checked against measurements, and aren't rates of growth or etching.", "tables": [{"of": "From the gas over the saddle. It's for a free site and an ideal gas at 1 Torr, and holds while adsorbed molecules mostly desorb again. None is given where they would mostly fill the site.", "rates": [{"celsius": 400, "log10_per_second": {"r²SCAN+rVV10": -4.1, "HSE06-D3(BJ)": -3.4, "rev-vdW-DF2": -4.2, "RPBE": -6.6, "ωB97M-V": -6.9}, "spread_in_decades": 3.5}, {"celsius": 550, "log10_per_second": {"r²SCAN+rVV10": -2.5, "HSE06-D3(BJ)": -2.0, "rev-vdW-DF2": -2.7, "RPBE": -4.6, "ωB97M-V": -4.9}, "spread_in_decades": 2.9}, {"celsius": 700, "log10_per_second": {"r²SCAN+rVV10": -1.5, "HSE06-D3(BJ)": -1.0, "rev-vdW-DF2": -1.6, "RPBE": -3.2, "ωB97M-V": -3.4}, "spread_in_decades": 2.4}]}, {"of": "From the adsorbed complex over the saddle. The molecule can desorb instead, so this doesn't rank gases by how readily they react.", "rates": [{"celsius": 400, "log10_per_second": {"r²SCAN+rVV10": 2.8, "HSE06-D3(BJ)": 2.7, "rev-vdW-DF2": 2.9, "RPBE": null, "ωB97M-V": -0.6}, "spread_in_decades": 3.5}, {"celsius": 550, "log10_per_second": {"r²SCAN+rVV10": 4.6, "HSE06-D3(BJ)": 4.5, "rev-vdW-DF2": 4.6, "RPBE": null, "ωB97M-V": 1.8}, "spread_in_decades": 2.8}, {"celsius": 700, "log10_per_second": {"r²SCAN+rVV10": 5.8, "HSE06-D3(BJ)": 5.7, "rev-vdW-DF2": null, "RPBE": null, "ωB97M-V": 3.5}}]}]}, "states": {"about": "All of these are r²SCAN+rVV10's, unless a key names another method. An atom's number is its place in the cell, and a bonded neighbour is any atom within about 1.3 times the sum of the covalent radii, which at a saddle can be a mere contact. Energies count from the surface before the step, with any arriving gas far away. An imaginary wavenumber is from DFT's curvature along a direction that the optimiser's model gave, so its size is a lower limit. Stiff vibrations are the harmonic ones above 1300 cm⁻¹, of the atoms around the reacting bonds alone. Bader's charges are left out where their basins were doubtful, and on a slab with covalent bonds between like atoms, where their signs can mislead. Löwdin's are on another scale, and are too positive by the electrons that their orbitals miss, as their mean shows. A slab's gap and edges are those of the whole thin slab at its k-points, surface states and underside included, so they aren't the material's own. Those points omit Γ, so they can overstate even the slab's gap, and serve only to compare states. Where a molecule has no bound empty level, its LUMO is a state of its box. The dipole is the whole cell's, and is positive where its positive end is on top.", "in_order": [{"state": "the surface before the step", "is": "a minimum", "lengths_Å": {"P4–H71": 1.42}, "stiff_vibrations_per_cm": [2395], "bonded_neighbours_Å": {"P4": "H71 1.42, P5 2.24, In14 2.64, In12 2.64", "P5": "P4 2.24, In16 2.57, In13 2.57", "H71": "P4 1.42"}, "loewdin_charges_e": {"P4": 0.06, "P5": -0.22, "H71": 0.06, "mean of all atoms": 0.03}, "gap_eV": {"r²SCAN+rVV10": 1.47, "HSE06-D3(BJ)": 1.91}, "band_edges_from_the_vacuum_eV": {"r²SCAN+rVV10": {"highest_filled": -5.06, "lowest_empty": -3.59}, "HSE06-D3(BJ)": {"highest_filled": -5.31, "lowest_empty": -3.4}}, "dipole_e_Å": -0.2}, {"state": "the arriving gas", "is": "a molecule of SiH₄", "lengths_Å": {"Si73–H74": 1.48}, "stiff_vibrations_per_cm": [2237, 2242, 2243, 2244], "bonded_neighbours_Å": {"Si73": "H76 1.48, H75 1.48, H74 1.48, H77 1.48", "H74": "Si73 1.48"}, "loewdin_charges_e": {"Si73": 0.56, "H74": -0.08, "mean of all atoms": 0.05}, "homo_lumo_gap_eV": {"r²SCAN+rVV10": 8.81, "HSE06-D3(BJ)": 9.0}}, {"state": "the adsorbed complex", "is": "a minimum off the path, the lowest that was found with the gas whole, which may lie at another site", "energy_eV": -0.29, "lengths_Å": {"Si73–H74": 1.48, "Si73–In10": 3.98, "H75–In10": 3.16}, "stiff_vibrations_per_cm": [2196, 2202, 2235, 2254, 2408], "bonded_neighbours_Å": {"In10": "P24 2.53, P2 2.57, P18 2.61, P8 2.64", "Si73": "H77 1.48, H74 1.48, H76 1.49, H75 1.49", "H74": "Si73 1.48", "H75": "Si73 1.49"}, "loewdin_charges_e": {"In10": 0.28, "Si73": 0.53, "H74": -0.07, "H75": -0.1, "mean of all atoms": 0.03}, "gap_eV": {"r²SCAN+rVV10": 1.49, "HSE06-D3(BJ)": 1.93}, "dipole_e_Å": -0.14}, {"state": "the path's start", "is": "a minimum", "energy_eV": -0.17, "lengths_Å": {"H74–H71": 2.77, "Si73–H74": 1.48, "P4–H71": 1.42, "Si73–P5": 3.67}}, {"state": "the saddle", "is": "a saddle", "energy_eV": 1.1, "lengths_Å": {"H74–H71": 1.16, "Si73–H74": 1.67, "P4–H71": 1.59, "Si73–P5": 2.44}, "angles_deg": {"Si73–H74–H71": 137, "P4–H71–H74": 142}, "imaginary_wavenumber_per_cm": 799, "stiff_vibrations_per_cm": [1605, 1930, 2132, 2150], "bonded_neighbours_Å": {"P4": "H71 1.59, P5 2.20, In14 2.60, In12 2.61", "P5": "P4 2.20, Si73 2.44, In16 2.57, In13 2.57", "H71": "P4 1.59", "Si73": "H75 1.49, H77 1.50, H76 1.53, H74 1.67, P5 2.44", "H74": "Si73 1.67"}, "loewdin_charges_e": {"P4": -0.06, "P5": -0.1, "H71": 0.08, "Si73": 0.48, "H74": -0.14, "mean of all atoms": 0.03}, "gap_eV": {"r²SCAN+rVV10": 1.47, "HSE06-D3(BJ)": 1.93}, "dipole_e_Å": -0.52}, {"state": "the path's end", "is": "a minimum", "energy_eV": -0.16, "lengths_Å": {"H74–H71": 0.74, "Si73–H74": 4.08, "P4–H71": 3.5, "Si73–P5": 2.23}, "stiff_vibrations_per_cm": [2186, 2223, 2232, 4405], "bonded_neighbours_Å": {"P4": "P5 2.23, In14 2.59, In12 2.59", "P5": "P4 2.23, Si73 2.23, In16 2.61, In13 2.61", "H71": "H74 0.74", "Si73": "H77 1.48, H75 1.48, H76 1.49, P5 2.23", "H74": "H71 0.74"}, "loewdin_charges_e": {"P4": -0.24, "P5": -0.03, "H71": 0.04, "Si73": 0.53, "H74": 0.04, "mean of all atoms": 0.03}, "gap_eV": {"r²SCAN+rVV10": 1.44, "HSE06-D3(BJ)": 1.88}, "dipole_e_Å": -0.19}, {"state": "the surface after the step", "is": "a minimum", "lengths_Å": {"Si73–P5": 2.23}, "stiff_vibrations_per_cm": [2184, 2224, 2232], "bonded_neighbours_Å": {"P4": "P5 2.23, In14 2.59, In12 2.59", "P5": "P4 2.23, Si73 2.23, In16 2.61, In13 2.61", "Si73": "H75 1.48, H77 1.48, H76 1.49, P5 2.23"}, "loewdin_charges_e": {"P4": -0.24, "P5": -0.03, "Si73": 0.54, "mean of all atoms": 0.03}, "gap_eV": {"r²SCAN+rVV10": 1.44, "HSE06-D3(BJ)": 1.88}, "band_edges_from_the_vacuum_eV": {"r²SCAN+rVV10": {"highest_filled": -5.02, "lowest_empty": -3.58}, "HSE06-D3(BJ)": {"highest_filled": -5.27, "lowest_empty": -3.39}}, "dipole_e_Å": -0.19}, {"state": "the leaving gas", "is": "a molecule of H₂", "lengths_Å": {"H74–H71": 0.74}, "stiff_vibrations_per_cm": [4430], "bonded_neighbours_Å": {"H71": "H74 0.74", "H74": "H71 0.74"}, "loewdin_charges_e": {"H71": 0.04, "H74": 0.04, "mean of all atoms": 0.04}, "homo_lumo_gap_eV": {"r²SCAN+rVV10": 10.91, "HSE06-D3(BJ)": 11.48}}]}, "structures": {"about": "Positions in Å of the reacting groups and the atoms that hold them, with the vacuum along +z. The slab is periodic in its plane, so two bonded atoms may be printed a cell apart. The minima and saddles are r²SCAN+rVV10's.", "the path's start": "P4 6.65 5.22 15.46; P5 5.09 6.79 15.81; In12 5.69 3.05 14.29; In13 3.24 5.87 14.29; In14 8.80 6.19 14.28; In16 6.01 8.62 14.27; H71 6.98 4.91 16.81; Si73 4.33 5.29 19.07; H74 4.55 4.29 17.99; H75 5.53 6.14 19.22; H76 3.15 6.13 18.73; H77 4.06 4.58 20.34", "the saddle": "P4 6.72 5.14 15.52; P5 5.17 6.70 15.55; In12 5.70 3.06 14.33; In13 3.15 5.81 14.24; In14 8.79 6.18 14.32; In16 6.07 8.70 14.22; H71 6.59 5.29 17.09; Si73 4.84 7.08 17.94; H74 6.00 5.87 17.91; H75 5.73 8.00 18.71; H76 3.82 8.09 17.42; H77 3.94 6.26 18.81", "the path's end": "P4 6.79 5.08 15.80; P5 5.22 6.65 15.49; In12 5.79 3.17 14.37; In13 3.13 5.78 14.19; In14 8.69 6.09 14.36; In16 6.10 8.73 14.18; H71 6.69 4.52 19.25; Si73 4.66 7.23 17.57; H74 6.58 4.56 19.98; H75 5.84 7.76 18.30; H76 3.63 8.30 17.45; H77 4.09 6.07 18.29"}, "run_times": ["relaxations with the learned potential PET-MAD and D3(BJ) (72 atoms): 21 s on 8 vCPUs (AMD EPYC).", "search for the step's paths with the learned potential PET-MAD and D3(BJ), 2 runs (77 atoms): 898 to 1,559 s each on 16 vCPUs (AMD EPYC, Intel Xeon).", "r²SCAN+rVV10 relaxation in our DFT code, with the learned potential PET-MAD choosing the steps, 15 runs (72 to 77 atoms): 35 to 366 s each on 16 vCPUs (AMD EPYC, AMD EPYC 9755, Intel Xeon).", "r²SCAN+rVV10 single point in our DFT code, with a search for lower electronic states, 21 runs (72 to 77 atoms): 74 to 304 s each on 16 vCPUs (AMD EPYC, AMD EPYC 9755, Intel Xeon).", "r²SCAN+rVV10 relaxation of a molecule in our DFT code, with the learned potential PET-MAD choosing the steps, 3 runs (2 to 5 atoms): 17 to 24 s each on 8 vCPUs (AMD EPYC, AMD EPYC 9755).", "r²SCAN+rVV10 single point of a molecule in our DFT code, with a search for lower electronic states, 3 runs (2 to 5 atoms): 16 to 41 s each on 8 vCPUs (AMD EPYC, AMD EPYC 9755).", "r²SCAN+rVV10 search for saddles and their ends in our DFT code, with the learned potential PET-MAD choosing the steps, 2 runs (77 atoms): 1,098 to 2,718 s each on 16 vCPUs (Intel Xeon).", "rev-vdW-DF2 single point of a molecule in our DFT code, with a search for lower electronic states, 3 runs (2 to 5 atoms): 10 to 15 s each on 8 vCPUs (AMD EPYC, AMD EPYC 9755).", "RPBE single point of a molecule in our DFT code, with a search for lower electronic states, 3 runs (2 to 5 atoms): 6 to 10 s each on 8 vCPUs (AMD EPYC, AMD EPYC 9755).", "HSE06-D3(BJ) single point of a molecule in our DFT code, with a search for lower electronic states, 3 runs (2 to 5 atoms): 9 to 16 s each on 8 vCPUs (AMD EPYC, AMD EPYC 9755).", "ωB97M-V single point of a molecule in our DFT code, with a search for lower electronic states, 3 runs (2 to 5 atoms): 36 to 57 s each on 8 vCPUs (AMD EPYC, AMD EPYC 9755).", "rev-vdW-DF2 single point in our DFT code, with a search for lower electronic states, 3 runs (72 to 75 atoms): 45 to 232 s each on 16 vCPUs (AMD EPYC, Intel Xeon).", "RPBE single point in our DFT code, with a search for lower electronic states, 3 runs (72 to 75 atoms): 36 to 109 s each on 16 vCPUs (AMD EPYC, Intel Xeon).", "HSE06-D3(BJ) single point in our DFT code, with a search for lower electronic states (72 atoms): 517 s on 16 vCPUs (AMD EPYC).", "ωB97M-V single point in our DFT code, with a search for lower electronic states (72 atoms): 4,123 s on 16 vCPUs (AMD EPYC).", "rev-vdW-DF2 single points on 4 structures in our DFT code, with a search for lower electronic states, 2 runs (77 atoms): 538 to 620 s each on 16 vCPUs (AMD EPYC 9755, Intel Xeon).", "RPBE single points on 4 structures in our DFT code, with a search for lower electronic states, 2 runs (77 atoms): 331 to 455 s each on 16 vCPUs (AMD EPYC 9755, Intel Xeon 6975P-C).", "HSE06-D3(BJ) single points on 4 structures in our DFT code, with a search for lower electronic states (77 atoms): 2,136 s on 16 vCPUs (AMD EPYC).", "ωB97M-V single points on 4 structures in our DFT code, with a search for lower electronic states (77 atoms): 22,003 s on 16 vCPUs (Intel Xeon).", "r²SCAN+rVV10 force constants by finite differences in our DFT code, 10 runs (72 to 77 atoms): 599 to 1,618 s each on 16 vCPUs (AMD EPYC, Intel Xeon).", "r²SCAN+rVV10 force constants by finite differences in our DFT code, 3 runs (2 to 5 atoms): 29 to 49 s each on 8 vCPUs (AMD EPYC, AMD EPYC 9755).", "HSE06-D3(BJ) single point in our DFT code, with a search for lower electronic states (72 atoms): 21 s on one H200.", "ωB97M-V single point in our DFT code, with a search for lower electronic states (72 atoms): 55 s on one H200.", "HSE06-D3(BJ) single points on 4 structures in our DFT code, with a search for lower electronic states (77 atoms): 76 s on one H100.", "ωB97M-V single points on 4 structures in our DFT code, with a search for lower electronic states (77 atoms): 220 s on one H100.", "search for the lowest product with the learned potential PET-MAD and D3(BJ) (77 atoms): 121 s on 16 vCPUs (Intel Xeon).", "HSE06-D3(BJ) single point in our DFT code, with a search for lower electronic states (75 atoms): 18 s on one H100.", "ωB97M-V single point in our DFT code, with a search for lower electronic states (75 atoms): 55 s on one H100."]}